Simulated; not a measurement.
{"formula": "ZnSe", "space_group": "P6_3mc", "property": "lattice thermal conductivity", "of": {"temperature_K": 600}, "method": {"name": "the phonons' Boltzmann equation with three-phonon, four-phonon and isotope scattering, and wave-like tunnelling between branches, on forces from r²SCAN", "program": "The DFT code, phono3py 4.13 and FourPhonon 1.3, with our own scripts for the force constants", "known_error": "In our tests near 300 K, some in PBEsol, crystals that were too anharmonic for this method or had imaginary modes came out at 0.3 to 4 times the measured value."}, "notes": ["An element's sites are numbered in the order in which the structure lists them.", "Wavevectors q are in the reciprocal axes of the conventional cell.", "The remaining notes are on the crystal's structure and ground state.", "A crystal with this formula and space group has been made, but this one began from another, predicted structure, and needn't have the same arrangement of atoms.", "The gap in r²SCAN is typically 20 to 30% too narrow, by our tests."], "caution": "Some of these results are doubtful; see the notes after them.", "values": {"conductivity_W_per_m_K": null}, "structure": {"cell": {"a": 4.004, "c": 13.112}, "sites": [["Zn", "2a", 0, 0, 0], ["Zn", "2b", "1/3", "2/3", 0.2498], ["Se", "2a", 0, 0, 0.187], ["Se", "2b", "1/3", "2/3", 0.4374]], "relaxed_in": "r²SCAN", "starting_structure": "a calculated one from the Alexandria database"}, "ground_state": {"method": "r²SCAN", "program": "dft", "energy_above_hull_meV_per_atom": 0, "magnetic_order": "none"}, "notes_on_the_results": {"notes": ["The conductivity isn't settled, since in displacements as large as thermal motion's at 600 K the cubic forces are 30.2% of the harmonic ones, and we trust force constants of the lattice at rest only up to 30%. Its phonons' widths are on average 2.6% of their frequencies. The fitted force constants give no imaginary phonon.", "The solution itself came to 6.72 W/(m K), as a mean over directions. That and the figures below may be far off, and count as no values. In our tests, crystals that were too anharmonic mostly came out at 0.4 to 0.9 times their measured conductivities, but CuI at 4 times. The force constants were fitted to the forces in 108 randomly displaced supercells, with Born charges found by perturbation theory with r²SCAN.", "By direction, the solution came to 6.77 W/(m K) in the plane of a and b, and 6.63 along c.", "The heat capacity is 1.80 MJ/(m³ K). In displacements as large as classical thermal motion's, the cubic forces are 30% of the harmonic ones. The strongest bonds set that figure, which says little of a loosely held atom. Over all the modes, most of which carry little heat, the phonons' widths are on average 2.6% of their frequencies, and would be 1.3% without four-phonon scattering. Four-phonon collisions make 25% of the scattering of those that carry the heat.", "Half of the heat is carried by phonons below 45 cm⁻¹, and nine tenths below 101, in a spectrum that reaches 248. Half is carried by free paths of over 56 nm, in modes that hold 1.2% of the heat capacity. Half is carried by phonons that are faster than 2.2 km/s, and half by those that live longer than 25 ps. These medians follow whichever modes still carry the heat, so more scattering can raise them.", "By frequency, in steps of 20 cm⁻¹ from zero, the shares of the heat are 12, 34, 19, 15, 9, 5 and 2%, with 4% above 140. By branch, counted from the lowest at each wavevector, the first 6 carry 20, 20, 20, 6, 5 and 2%, and the other 18 together 27%.", "These are the 8 modes with the largest shares of the heat on this mesh of 1,445 wavevectors, each with its number of equivalent wavevectors, its frequency, speed and lifetime, and their joint share: branch 3 at q = (1/17, 0, 0), ×6, 26 cm⁻¹, 4.5 km/s, 110 ps, 5.9%; branch 3 at q = (1/17, 0, 1/5), ×12, 33 cm⁻¹, 4.3 km/s, 71 ps, 5.8%; branch 2 at q = (1/17, 0, 1/5), ×12, 20 cm⁻¹, 2.7 km/s, 90 ps, 3.0%; branch 1 at q = (1/17, 0, 1/5), ×12, 17 cm⁻¹, 2.2 km/s, 100 ps, 2.3%; branch 1 at q = (1/17, 0, 0), ×6, 12 cm⁻¹, 2.1 km/s, 180 ps, 2.2%; branch 2 at q = (1/17, 0, 0), ×6, 13 cm⁻¹, 2.2 km/s, 160 ps, 2.1%; branch 3 at q = (0, 0, 1/5), ×2, 25 cm⁻¹, 4.8 km/s, 99 ps, 2.0%; branch 1 at q = (1/17, 1/17, 1/5), ×12, 25 cm⁻¹, 2.3 km/s, 89 ps, 1.8%. The modes nearest Γ also stand for the longer waves that the mesh misses, so their shares, and those of the lowest frequencies, depend on the mesh. The four-phonon rates are sampled at random, so the lifetime and share of a mode that is scattered mostly that way can be far off.", "It would be 41% higher without four-phonon scattering, 2% higher with one isotope of each element, and 2% lower by relaxation times, which treat every collision as resisting the flow. Tunnelling between modes gives 3% of it, or 0.18 W/(m K), which is left out of the shares of the heat above. Our own correction for the longest sound waves, which phono3py's mesh samples poorly, gives 11% of the conductivity. In grains of 100 nm, whose walls scatter every phonon, it is 3.94 W/(m K), or 59% as much. That includes 0.18 W/(m K) of tunnelling, which was calculated again with the walls' scattering added to the modes' widths. Of the heat in those grains, tunnelling aside, half is carried below 63 cm⁻¹ and nine tenths below 117, and the lowest three branches carry 42%. With tunnelling, the conductivity within such a grain is 4.06 W/(m K) along a, 4.06 along b and 3.68 along c.", "By the fitted force constants, the lowest optical mode at Γ is 44 cm⁻¹, moving the atoms mostly perpendicular to c, with 51% of its kinetic energy on Se (45% on Se1) and 49% on Zn (42% on Zn2); and the lowest mode of the waves that double the cell, at A, is 26 cm⁻¹, moving the atoms mostly perpendicular to c, with 54% of its kinetic energy on Se (27% on Se1 and 26% on Se2) and 46% on Zn (24% on Zn2 and 23% on Zn1). Under 40 cm⁻¹ the fit can be off by tens of cm⁻¹, and can hide a weak instability. A mode can be low because its atoms are heavy, so these shares needn't show which atom is held most loosely.", "A separate calculation of its harmonic spectrum, by frozen waves, found no imaginary mode at its own wavevectors."]}, "run_times": {"this_property": ["Drawing of randomly displaced supercells: 1 s on 4 vCPUs (Intel Xeon).", "r²SCAN single point, 64 runs: from 7 s (40 atoms, 8 k-points) to 45 s (32 atoms, 16 k-points) on 16 vCPUs (Intel Xeon), summing to 22 min.", "r²SCAN single point, 48 runs: from 29 s (24 atoms, 16 k-points) to 58 s (32 atoms, 12 k-points) on 4 vCPUs (Intel Xeon), summing to 32 min.", "r²SCAN DFPT permittivity and Born charges with their ground state (8 atoms, 98 k-points, 300-point k-mesh for the density and further k-points of its own for the field's response): 1.8 min on 4 vCPUs (Intel Xeon).", "phono3py and FourPhonon, phonon Boltzmann transport with three-phonon scattering and randomly sampled four-phonon processes, after a fit of force constants to given forces (8 atoms, 1,445 three-phonon q-points): 2.9 min on 16 vCPUs (AMD EPYC).", "Together these used 8.8 vCPU-hours."]}}